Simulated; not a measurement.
{"formula": "Sr2Cu2Ga", "space_group": "Immm", "property": "plasma frequency and Fermi velocity", "method": {"name": "r²SCAN", "program": "The DFT code and BoltzTraP2 26.3.1", "known_error": "In our tests on 28 metals, its plasma frequencies missed the measured ones by 13% in the median and were mostly too high, most of all in the magnets Fe and FeSn, at 1.7 and 2.6 times the measured."}, "notes": ["BoltzTraP2 interpolated the bands from 766 irreducible k-points. The sums over the Fermi surface are at 300 K, without spin–orbit coupling. The plasma frequency is Drude's, unscreened. All electrons are taken to have one mean free path λ, which isn't calculated. Correlations that make electrons heavier are left out."], "structure": {"cell": {"a": 4.351, "b": 5.822, "c": 9.54}, "sites": [["Sr", "4i", 0, 0, 0.313], ["Cu", "4g", 0, 0.2163, 0], ["Ga", "2b", 0, 0.5, 0.5]], "relaxed_in": "r²SCAN", "starting_structure": "a calculated one from the Alexandria database"}, "values": {"plasma_frequency_eV": 3.98, "rms_fermi_velocity_1e5_m_per_s": 5.1, "resistivity_times_mean_free_path_1e-16_ohm_m2": 17.4, "lowest_plasma_frequency_eV": 2.15, "highest_plasma_frequency_eV": 5.17, "resistivity_times_mean_free_path_along_best_axis_1e-16_ohm_m2": 11.0, "resistivity_times_mean_free_path_along_worst_axis_1e-16_ohm_m2": 46.4}, "ground_state": {"method": "r²SCAN", "program": "dft", "energy_above_hull_meV_per_atom": 45, "magnetic_order": "none"}, "notes_on_the_results": {"notes": ["The plasma frequency is 5.17 eV along a, 4.02 along b and 2.15 along c, with a root mean square of 3.98. On their own k-mesh, these sums have 0.56 states per eV and atom at the Fermi level.", "The resistivity times λ is 11.0 × 10⁻¹⁶ Ω m² along a, 16.9 along b and 46.4 along c, with a harmonic mean of 17.4."]}, "run_times": {"this_property": ["r²SCAN single point with band energies, 2 runs (5 atoms, 432 k-points): 17 s (bands at 112 k-points) and 27 s (bands at 298 k-points) on 4 vCPUs (AMD EPYC).", "r²SCAN single point with band energies, 3 runs (5 atoms, 432 k-points): from 11 s to 11 s (both of those: bands at 320 k-points) on 16 vCPUs (AMD EPYC), summing to 33 s.", "BoltzTraP2, band interpolation and Boltzmann transport, 3 runs (5 atoms, 4 bands): from 5 s (112 irreducible k-points) to 7 s (766 irreducible k-points) on 4 vCPUs (Intel Xeon), summing to 17 s.", "Together these used 13 vCPU-minutes."]}}